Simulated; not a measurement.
{"formula": "Bi2Cu2O2TeS", "space_group": "P4mm", "property": "second-order optical susceptibility", "method": {"name": "r²SCAN perturbation theory to third order, for the electrons at low frequency with the ions held", "program": "The DFT code, with our own scripts for the figures over directions", "known_error": "The error of these figures isn't known, since our tests against measurement counted no such run."}, "notes": ["The response has local fields but no excitons, and keeps r²SCAN's own gap, which is about 0.3 eV on its k-mesh, though a mesh can miss the band edges.", "Copper's filled 3d levels lie too high in r²SCAN, which often makes the gap far too narrow, so the electrons' response may be several times too large.", "If spin–orbit coupling, which this response leaves out, makes the real gap narrower than r²SCAN's is without it, the electrons' response is probably larger, and if it closes or inverts the gap these values don't hold.", "Where a cation has a lone pair, as Pb, Bi and Sn can, r²SCAN can greatly overstate the polar distortion, as it did in PbTiO₃ and Sn₂P₂S₆.", "The remaining notes are on the crystal's structure and ground state.", "r²SCAN binds monovalent Cu in oxides too weakly against divalent Cu and the metal, by about 0.1 eV for each Cu atom in our test against measurement. So it makes Cu₂O unstable against CuO and Cu, though the real one is stable.", "The ground state's two gaps alone don't show whether spin–orbit coupling has inverted the bands.", "r²SCAN puts Cu's and Ag's filled d levels too high, so such a compound's gap is typically 0.6 to 1.1 eV too narrow, and can close.", "With spin–orbit coupling a gap in r²SCAN is usually too narrow, unless the bands are inverted, so it needn't be nearer the real one than the gap without."], "caution": "Some of these results are doubtful; see the notes after them.", "values": {"powder_d_pm_per_V": null, "largest_d_with_pump_and_harmonic_polarised_alike_pm_per_V": null}, "structure": {"cell": {"a": 3.95, "c": 9.153}, "sites": [["Bi", "1a", 0, 0, 0], ["Bi", "1b", 0.5, 0.5, 0.2714], ["Cu", "2c", 0.5, 0, 0.6741], ["O", "2c", 0.5, 0, 0.1291], ["Te", "1a", 0, 0, 0.4708], ["S", "1b", 0.5, 0.5, 0.8112]], "relaxed_in": "r²SCAN", "starting_structure": "a calculated one from the Open Quantum Materials Database"}, "ground_state": {"method": "r²SCAN", "program": "dft", "energy_above_hull_meV_per_atom": 20, "magnetic_order": "none"}, "notes_on_the_results": {"notes": ["This run failed a check, so its figures are only in these notes, as calculated, and aren't given as values. In r²SCAN the gap is only 0.28 eV, under our limit of 0.3 eV, below which a response of third order may be far off. In r²SCAN the least direct gap is only 0.48 eV, under our limit of 0.7 eV, below which a response of third order depends strongly on the gap, and may not be converged.", "d = χ⁽²⁾/2 in pm/V, with x, y and z along a, b and c: d₃₁ = −79.8, d₃₃ = −28.9, and symmetry gives the rest.", "Kurtz and Perry's root mean square over orientations, as for a powder, is 82.8 pm/V. With the pump and its harmonic polarised alike, d reaches 98.3 pm/V, at θ = 51° from z, at any φ.", "The electrons' refractive index at low frequency is 3.731 for light polarised across c and 3.424 along it. Miller's ratio, the powder's d over the cube of the mean susceptibility of 12.2, is 0.046 pm/V. The run bounds its own numerical error at 0.52 pm/V in an entry of d."]}, "run_times": {"this_property": ["r²SCAN DFPT Raman tensors and χ⁽²⁾ with their ground state (8 atoms, 108 k-points, 1,792-point k-mesh for the density and further k-points of its own for the field's response): 4.5 min on 16 vCPUs (AMD EPYC)."]}}